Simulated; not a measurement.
{"material": "P6/mmm SrPd₅(10-10) on P6₃/mmc PdTe(10-10)", "family": "joints between two conductors", "design": {"substrate": "PdTe", "film": "SrPd5", "fit": 1}, "method": "One abrupt interface between two stoichiometric slabs in vacuum, at 0 K, with the film strained to the substrate. Indices are on the axes of each space group's standard setting. Each crystal was relaxed beforehand in r²SCAN+rVV10 in VASP. The learned potential PET-MAD ranked its faces and endings, and with D3 chose the arrangement, and but for magnetic metals and some other magnets set the film's thinning and inner displacements and each slab's far face, which DFT holds as they are. r²SCAN+rVV10 in our DFT code (PAW, 480 eV, dipole correction) relaxed up to 6 Å on each side of the interface, and the same atoms of each slab alone, for up to three pairs of endings. The values are those of the pair with the highest work of separation less the cost of its two cuts, which is the potential's less what the bare slabs gain in DFT.", "check_against_measurements": {"summary": "The works were compared with published values for 30 pairs. The 6 pairs of solid elements, whose values rest on estimated surface energies, were 0.27 J/m² off (root mean square), but the 24 of a metal on a carbide, nitride or boride, mostly measured as liquid drops and then raised by 28% (the median by which the solid metals' calculated surface energies exceed their liquids' measured surface tensions), were 1.3 J/m² too high on average, and their differences hardly beat predicting none (1.15 against 1.26 J/m²). The work functions of 41 faces, nearly all of elements, were 0.31 eV off, and 0.11 eV too low on average. Works between other compounds, and the distance, are unchecked. About a fifth of the library was added after this comparison: most of its magnets, ordered alloys and semimetals, every crystal of over 24 atoms, and those with Pr, Nd or a noble gas.", "properties": {"work of separation": {"bar": "missed, with an error in a change of 1.18 J/m², against a bar of 0.45 and 1.44 for predicting no change", "least_change_taken_as_resolved": "1.45 J/m²"}, "contact potential": {"bar": "missed, with an error in a change of 0.41 eV, against a bar of 0.30 and 0.82 for predicting no change", "least_change_taken_as_resolved": "0.45 eV"}}}, "warnings": ["Nothing tests how far the two crystals would react in time, or whether this interface could be grown. Other faces, endings or oxygen contents can give very different values."], "substrate": {"formula": "PdTe", "space_group": "P6_3/mmc", "lattice_lengths_A": [4.17, 4.17, 5.708], "face": "(10-10)", "cells_in_the_ending": 1, "outer_planes_before_relaxing": "Te, Pd₂ at 1.2 Å, Te at 2.4 Å", "on_the_relaxed_bare_face": "each element's outermost atom lies at a depth of 0.0 Å for Te and 1.2 Å for Pd", "bare_work_function_eV": 4.96}, "film": {"formula": "SrPd5", "space_group": "P6/mmm", "lattice_lengths_A": [5.387, 5.387, 4.39], "face": "(10-10)", "cells_in_the_ending": 1, "outer_planes_before_relaxing": "Pd, Pd₂ at 0.8 Å, Pd at 1.6 Å", "on_the_relaxed_bare_face": "each element's outermost atom lies at a depth of 0.0 Å for Pd and 2.9 Å for Sr", "note": "The lattice lengths are the unstrained crystal's, and the bare levels the strained film's.", "bare_work_function_eV": 5.34}, "fit": "4 cells of SrPd₅(10-10) on 4 of PdTe(10-10), with [1-213] along [1-21-3], in 95.2 Å² and 136 atoms; the film is strained by +1.8% and −1.1% in the plane and −0.1% along its normal", "values": {"work_of_separation_J_per_m2": 2.13, "shortest_distance_across_A": 2.52, "contact_potential_eV": 0.37}, "standard_errors": {}, "definitions": {"work_of_separation_J_per_m2": "The energy to part the interface into two relaxed slabs, with the film still strained.", "shortest_distance_across_A": "The shortest distance between an atom of the substrate and one of the film.", "contact_potential_eV": "The film's work function less the substrate's, on the bare faces that join."}, "search": ["the learned potential PET-MAD, with D3's dispersion, relaxed 32 placings of 2 pairs of endings, and has a work of separation of 2.29 J/m² for this one", "PdTe ends, before relaxing and in one cell of its face, in Te, Pd₂ at 1.2 Å, Te at 2.4 Å", "SrPd₅ ends, before relaxing and in one cell of its face, in Pd, Pd₂ at 0.8 Å, Pd at 1.6 Å"], "other_endings": ["in the same DFT with SrPd₅ ending in SrPd, Pd at 1.6 Å, Pd₂ at 2.3 Å, which ranks 0.36 J/m² behind: contact potential −1.95 eV and work of separation 1.78 J/m², with a bare work function of 3.02 eV for SrPd₅ and Pd–Te nearest across (its joined cell's furthest atom, of Te, moved 0.69 Å)"], "bonding": "shortest distance across 2.52 Å (Pd–Te, the film's atom first); contacts within 1.17 times their covalent radii and 0.7 Å of both atoms' shortest: Pd–Te 18.9 per nm² at 2.52–2.97 Å, Pd–Pd 15.8 per nm² at 2.76–3.21 Å", "structure": {"cell_A": [[4.17, 5.708, 0.0], [-12.51, 5.708, 0.0], [0.0, 0.0, 40.32]], "symbols": "Te Pd Pd Te Te Pd Pd Te Te Pd Pd Te Te Pd Pd Te Te Pd Pd Te Te Pd Pd Te Te Pd Pd Te Te Pd Pd Te Te Pd Pd Te Te Pd Pd Te Te Pd Pd Te Te Pd Pd Te Te Pd Pd Te Te Pd Pd Te Te Pd Pd Te Te Pd Pd Te Sr Pd Pd Pd Pd Pd Sr Pd Pd Pd Pd Pd Sr Pd Pd Pd Pd Pd Sr Pd Pd Pd Pd Pd Sr Pd Pd Pd Pd Pd Sr Pd Pd Pd Pd Pd Sr Pd Pd Pd Pd Pd Sr Pd Pd Pd Pd Pd Sr Pd Pd Pd Pd Pd Sr Pd Pd Pd Pd Pd Sr Pd Pd Pd Pd Pd Sr Pd Pd Pd Pd Pd", "substrate_atoms": 64, "positions_from_the_learned_potential_A": [[-8.33, 7.12, 6.85], [-6.25, 5.72, 8.05], [-6.25, 8.53, 8.05], [-8.34, 4.27, 9.07], [-6.25, 7.13, 10.44], [-8.34, 5.69, 11.57], [-8.34, 8.57, 11.58], [-6.26, 9.99, 12.77], [-8.34, 7.14, 13.97], [-6.23, 5.74, 15.2], [-6.36, 8.58, 15.24], [-8.38, 4.24, 16.22], [-6.31, 7.24, 17.67], [-8.4, 5.64, 18.41], [-8.38, 8.19, 19.31], [-6.09, 10.01, 20.09], [-4.16, 7.12, 6.85], [-2.08, 5.72, 8.05], [-2.08, 8.53, 8.05], [-4.16, 4.27, 9.07], [-2.08, 7.13, 10.44], [-4.17, 5.69, 11.57], [-4.17, 8.57, 11.58], [-6.26, 4.28, 12.77], [-4.17, 7.14, 13.97], [-2.09, 5.7, 15.16], [-6.26, 2.88, 15.12], [-4.15, 4.22, 16.33], [-2.09, 7.24, 17.46], [-4.18, 5.76, 18.62], [-4.11, 8.57, 18.73], [-6.22, 4.27, 19.73], [0.01, 1.41, 6.85], [-10.42, 5.72, 8.05], [-10.42, 8.53, 8.05], [-8.34, 9.98, 9.07], [-10.42, 7.13, 10.44], [-8.34, 11.4, 11.57], [-0.0, 2.86, 11.58], [2.08, 4.28, 12.77], [0.0, 1.43, 13.97], [-10.45, 5.76, 15.19], [2.12, 2.91, 15.15], [-8.33, 10.12, 16.48], [-10.37, 7.31, 17.6], [-12.24, 5.84, 18.84], [-0.16, 3.0, 18.61], [1.67, 3.55, 20.45], [0.01, 7.12, 6.85], [2.09, 5.72, 8.05], [-2.08, 2.82, 8.05], [0.01, 4.27, 9.07], [-2.08, 1.42, 10.44], [0.0, 5.69, 11.57], [-4.17, 2.86, 11.58], [-2.08, 4.28, 12.77], [0.0, 7.14, 13.97], [2.12, 5.75, 15.26], [-2.05, 2.84, 15.14], [0.01, 4.28, 16.28], [-2.06, 1.25, 17.89], [0.49, 5.89, 19.7], [-4.2, 2.76, 18.75], [-1.96, 4.8, 19.71], [-8.81, 9.98, 33.32], [-10.9, 7.13, 33.47], [1.09, 3.56, 31.93], [1.87, 6.06, 31.15], [0.31, 1.06, 31.16], [-8.82, 9.98, 30.34], [-10.38, 4.99, 28.82], [-1.0, 0.7, 28.83], [-8.82, 9.98, 27.29], [0.31, 1.06, 26.52], [1.87, 6.05, 26.51], [-10.36, 4.98, 25.74], [-8.75, 9.97, 24.25], [-10.96, 7.05, 24.19], [1.06, 3.59, 22.95], [1.98, 5.98, 22.05], [0.32, 1.39, 21.51], [-8.56, 10.19, 21.18], [-2.56, 7.13, 33.32], [-4.64, 4.27, 33.47], [-5.17, 6.41, 31.93], [-4.38, 8.91, 31.15], [-5.95, 3.91, 31.16], [-2.56, 7.12, 30.34], [-4.13, 2.14, 28.82], [-7.25, 3.56, 28.83], [-2.56, 7.12, 27.29], [-5.95, 3.91, 26.52], [-4.38, 8.91, 26.51], [-4.14, 2.14, 25.84], [-2.53, 7.06, 24.12], [-4.54, 4.19, 24.23], [-5.19, 6.37, 22.75], [-4.37, 8.72, 21.73], [-6.07, 3.89, 22.19], [-2.27, 7.27, 20.68], [-1.51, 2.85, 33.32], [0.57, 5.7, 33.47], [-4.12, 2.13, 31.93], [-3.34, 4.63, 31.15], [-0.74, 5.34, 31.16], [-1.52, 2.84, 30.34], [1.09, 3.56, 28.82], [-2.04, 4.98, 28.83], [-1.52, 2.84, 27.29], [-0.73, 5.34, 26.52], [-3.34, 4.63, 26.51], [1.06, 3.55, 25.7], [-1.61, 2.76, 24.08], [0.52, 5.83, 24.25], [-4.14, 2.08, 22.36], [-3.46, 4.63, 21.79], [-0.83, 5.26, 22.04], [-2.06, 2.41, 20.56], [-7.77, 5.7, 33.32], [-5.69, 8.55, 33.47], [-10.38, 4.99, 31.93], [-9.6, 7.48, 31.15], [-6.99, 8.2, 31.16], [-7.77, 5.7, 30.34], [-5.17, 6.42, 28.82], [-8.29, 7.84, 28.83], [-7.77, 5.7, 27.29], [-6.99, 8.19, 26.52], [-9.6, 7.48, 26.51], [-5.15, 6.41, 25.68], [-7.79, 5.75, 24.24], [-5.66, 8.58, 24.15], [-10.36, 5.05, 22.57], [-9.53, 7.57, 21.96], [-6.94, 8.09, 21.79], [-7.94, 5.68, 21.12]], "relaxed_positions_A": [[-8.33, 7.12, 6.85], [-6.25, 5.72, 8.05], [-6.25, 8.53, 8.05], [-8.34, 4.27, 9.07], [-6.25, 7.13, 10.44], [-8.34, 5.69, 11.57], [-8.34, 8.57, 11.58], [-6.26, 9.99, 12.77], [-8.34, 7.14, 13.97], [-6.23, 5.72, 15.22], [-6.32, 8.56, 15.22], [-8.38, 4.28, 16.24], [-6.26, 7.22, 17.65], [-8.35, 5.68, 18.47], [-8.34, 8.41, 19.11], [-6.08, 9.99, 20.08], [-4.16, 7.12, 6.85], [-2.08, 5.72, 8.05], [-2.08, 8.53, 8.05], [-4.16, 4.27, 9.07], [-2.08, 7.13, 10.44], [-4.17, 5.69, 11.57], [-4.17, 8.57, 11.58], [-6.26, 4.28, 12.77], [-4.17, 7.14, 13.97], [-2.06, 5.68, 15.17], [-6.28, 2.87, 15.11], [-4.14, 4.2, 16.31], [-2.13, 7.21, 17.45], [-4.14, 5.72, 18.61], [-4.13, 8.56, 18.7], [-6.21, 4.25, 19.73], [0.01, 1.41, 6.85], [-10.42, 5.72, 8.05], [-10.42, 8.53, 8.05], [-8.34, 9.98, 9.07], [-10.42, 7.13, 10.44], [-8.34, 11.4, 11.57], [-0.0, 2.86, 11.58], [2.08, 4.28, 12.77], [0.0, 1.43, 13.97], [-10.45, 5.73, 15.19], [2.08, 2.87, 15.15], [-8.32, 10.02, 16.48], [-10.38, 7.24, 17.61], [-12.23, 5.76, 18.81], [-0.14, 2.9, 18.66], [1.74, 3.57, 20.42], [0.01, 7.12, 6.85], [2.09, 5.72, 8.05], [-2.08, 2.82, 8.05], [0.01, 4.27, 9.07], [-2.08, 1.42, 10.44], [0.0, 5.69, 11.57], [-4.17, 2.86, 11.58], [-2.08, 4.28, 12.77], [0.0, 7.14, 13.97], [2.12, 5.72, 15.23], [-2.04, 2.82, 15.17], [0.01, 4.26, 16.32], [-2.04, 1.23, 17.88], [0.53, 5.87, 19.7], [-4.23, 2.7, 18.64], [-1.93, 4.82, 19.77], [-8.81, 10.0, 33.36], [-10.9, 7.14, 33.51], [1.09, 3.58, 31.97], [1.87, 6.07, 31.19], [0.3, 1.08, 31.19], [-8.82, 10.0, 30.37], [-10.38, 5.01, 28.86], [-1.0, 0.72, 28.87], [-8.82, 10.0, 27.33], [0.31, 1.08, 26.56], [1.87, 6.07, 26.55], [-10.38, 5.0, 25.77], [-8.75, 9.92, 24.28], [-10.99, 7.06, 24.2], [1.07, 3.61, 22.92], [1.97, 6.01, 22.07], [0.29, 1.43, 21.47], [-8.55, 10.22, 21.23], [-2.56, 7.15, 33.36], [-4.65, 4.29, 33.51], [-5.17, 6.43, 31.97], [-4.39, 8.93, 31.19], [-5.95, 3.93, 31.19], [-2.56, 7.14, 30.37], [-4.13, 2.15, 28.86], [-7.25, 3.57, 28.87], [-2.56, 7.14, 27.33], [-5.95, 3.93, 26.56], [-4.39, 8.93, 26.55], [-4.14, 2.15, 25.84], [-2.56, 7.08, 24.16], [-4.55, 4.24, 24.27], [-5.26, 6.38, 22.78], [-4.36, 8.72, 21.78], [-6.04, 3.89, 22.22], [-2.22, 7.33, 20.69], [-1.52, 2.86, 33.36], [0.57, 5.72, 33.51], [-4.13, 2.15, 31.97], [-3.34, 4.65, 31.19], [-0.74, 5.36, 31.19], [-1.52, 2.86, 30.37], [1.08, 3.58, 28.86], [-2.04, 5.0, 28.87], [-1.52, 2.86, 27.33], [-0.74, 5.36, 26.56], [-3.34, 4.64, 26.55], [1.05, 3.56, 25.72], [-1.58, 2.8, 24.14], [0.54, 5.81, 24.29], [-4.11, 2.13, 22.51], [-3.45, 4.7, 21.84], [-0.8, 5.32, 22.07], [-2.21, 2.43, 20.55], [-7.77, 5.72, 33.36], [-5.69, 8.57, 33.51], [-10.38, 5.0, 31.97], [-9.6, 7.5, 31.19], [-7.0, 8.21, 31.19], [-7.78, 5.71, 30.37], [-5.17, 6.44, 28.86], [-8.3, 7.86, 28.87], [-7.78, 5.71, 27.33], [-6.99, 8.21, 26.56], [-9.6, 7.5, 26.55], [-5.16, 6.43, 25.71], [-7.81, 5.68, 24.3], [-5.69, 8.6, 24.19], [-10.37, 5.06, 22.56], [-9.54, 7.57, 21.96], [-6.96, 8.11, 21.78], [-7.88, 5.67, 21.2]], "largest_force_eV_per_A": 0.063}, "run_times": ["structure search with the learned potential PET-MAD and D3 (136 atoms): 187 s on 16 vCPUs (Intel Xeon).", "r²SCAN+rVV10 relaxation of a slab in our DFT code, 5 runs (64 to 136 atoms): 36 to 405 s each on 16 vCPUs (AMD EPYC).", "r²SCAN+rVV10 single point of a slab in our DFT code, 2 runs (136 atoms): 427 to 751 s each on 60 vCPUs (Intel Xeon).", "r²SCAN+rVV10 single point of a slab in our DFT code, 3 runs (64 to 72 atoms): 94 to 146 s each on 16 vCPUs (AMD EPYC)."]}